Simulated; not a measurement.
{"film": "amorphous In–Ga–Zn oxide (In:Ga:Zn = 4:1:1)", "defect": "an oxygen vacancy", "method": "Plane-wave PAW DFT in VASP 6.6.1, with the potentials In_d, Ga_d_GW, Zn, O and H, at 450 eV, in a periodic amorphous cell of about 72 metal atoms, made self-consistent at the one k-point (¼, ¼, ¼). Each run begins with a rough one in PBEsol, which in a charged cell gives a BRMIX warning, as it starts from neutral atoms. Every run is a single point at a structure that r²SCAN relaxed in our DFT code, in a cell that a learned potential had quenched. A defect's structure is a minimum from a search about one site. It needn't be the lowest there, nor its charge the stable one. The cell has one defect for about 100 O, and a uniform background cancels any charge. Its O are matched to the perfect film's by the least movement, which also names any vacant site, and a distance from the defect is from the nearest of that site and its H. r²SCAN and LAK are meta-GGAs, and HSE06 is a screened hybrid. A quadrupole coupling, as NMR sees it, is C_Q = eQV_zz/h, where V_zz is the largest principal value in size of the electric field gradient at the nucleus, with the atoms at rest and no spin. η is that tensor's asymmetry, from 0 to 1, and near 1 the sign of C_Q means little. Q is 2.85783 for ²H, −25.58 for ¹⁷O, 772 for ¹¹⁵In, 107 for ⁷¹Ga and 122 for ⁶⁷Zn, in mb (Pyykkö, Mol. Phys. 116, 1328, 2018), the last good to 8%. The cores are frozen, so their polarisation is left out. The atoms described are any H, any hydroxyl's O, the nearest metal to any H on metal and, where electrons are trapped, the nearby metal or pair of metals whose spheres gain most s electrons in r²SCAN. Beside an H, those must also match the metals that hold the electrons in our DFT code. If that leaves no O or no metal, the most changed one is added, which is that within 4 Å whose 1s level the defect moves most, up or down. In, Ga and Zn count as bonded to O within 2.65, 2.35 and 2.5 Å, and to H within 2.45, 2.2 and 2.25, and H to O within 1.3.", "film's_making": "The film is modelled by 7 cubic, periodic and stoichiometric cells of 174 atoms, with no surface and no hydrogen of their own. A learned potential cooled each from a melt, at 10 K/ps from 1,900 to 700 K, at no pressure. 1 more of this film's cells was dropped for beginning to crystallise. r²SCAN relaxed the cells to zero pressure, though a cube keeps a shear stress of about 1 GPa, and aged them: it put a vacancy (neutral, and +2) or a proton at each O, or a hydride beside each metal atom, relaxed, undid that and relaxed again, and kept any form that was over 0.04 eV lower with no O–O or metal–metal bond. A wider search can still find lower ones. A sputtered or ALD film isn't made so, and its structure may differ.", "known_errors": "Against PySCF's r²SCAN with all electrons in 11 small molecules, the gradients at In, Ga and Zn were on average 10 to 12% too small with the usual potentials, and 2 to 4% with semicore ones, which free the next s and p shells. With either they were about 4% too small at O, and 3% too large at H. In four cells of amorphous InGaZnO₄, semicore potentials raised In's by 10%, Ga's by 9% and Zn's by 4%. No value here is corrected for that. In five defects' cells with the usual potentials, a cutoff of 600 eV or four k-points moved an element's in r²SCAN by under 1% on average. No larger cell was tried, and no second code has repeated a film.", "lab_check": "Against seven measured couplings of Zn, Ga and O in crystalline oxides and hydroxides, r²SCAN's median miss was 20%, which misses our bar of 15%, LAK's 20% and HSE06's 18%. r²SCAN's were 20 to 26% too small at three Ga, 43% at the one Zn, and up to 17% too large at three O. With semicore potentials, which we tried afterwards, its median miss was 18%. We found none at In or H, or in a film.", "series": "Quadrupole couplings: oxygen vacancies in amorphous In–Ga–Zn oxide (In:Ga:Zn = 4:1:1)", "cell": {"name": "cell 7, site 164", "atoms_with_no_defect": "In48 Ga12 Zn12 O102", "side_Å": 13.24, "film's_density_g/cm³": 6.37}, "charge": "0", "metals_about_the_vacant_site_in_the_perfect_film": "In2GaZn", "atoms_within_4_Å_of_the_defect_or_described_below,_by_their_numbers_in_this_cell,_xyz_in_Å": "the vacant site: 0.00 0.00 0.00; Zn 60: -0.17 0.63 1.56; Ga 58: 1.38 -0.96 0.44; In 37: -2.12 -1.07 -0.03; In 8: 1.12 2.01 -0.79; O 148: -2.16 0.81 1.06; O 97: 2.58 0.42 -0.26; O 89: -1.06 -2.01 -1.56; O 160: 0.93 2.17 1.56; O 147: 2.01 -2.20 -0.82; O 92: -0.96 2.80 -1.00; O 78: 1.62 -1.65 2.16; Ga 50: -2.48 2.11 -0.24; O 103: -1.62 -2.42 1.51; O 128: -0.99 0.07 3.33; O 153: -3.07 0.84 -1.50; Zn 69: 0.46 -3.26 -1.35; O 144: 1.32 1.88 -2.90; O 127: 1.52 -0.84 -3.32; In 13: -0.36 -1.98 3.22; In 28: 3.18 -0.63 -2.14; Ga 49: -1.55 -1.66 -3.27; O 111: -1.08 0.02 -3.85", "about_this_form": ["A wider search in r²SCAN has since found a lower form at this site and charge.", "In r²SCAN this form's highest filled level lies 0.3 to 0.7 eV under the conduction edge. ", "The perfect film here is a lower form of the cell, to which the search for this defect led."], "nuclei": [{"nucleus": "¹⁷O of atom 148", "is": "the most changed O within 4 Å", "neighbours_(and_how_many_O_each_metal_has)": "Ga at 1.87 Å (4 O), Ga at 1.98 Å (4 O), Zn at 2.05 Å (3 O), In at 2.18 Å (5 O)", "from_the_defect_Å": 2.54, "in_the_perfect_film": "Ga at 1.86 Å (4 O), Ga at 1.95 Å (4 O), Zn at 2.05 Å (4 O), In at 2.26 Å (6 O)", "moved_from_there_Å": 0.18, "in_the_perfect_film_in_r²SCAN": {"C_Q_MHz": -2.51, "η": 0.38}, "C_Q_MHz": {"r²SCAN": 2.14, "LAK": 2.01, "HSE06": 2.28}, "η": {"r²SCAN": 0.55, "LAK": 0.59, "HSE06": 0.56}}, {"nucleus": "⁷¹Ga of atom 58", "is": "a metal with a share of the trapped electrons", "neighbours": "O at 1.87, 1.88 and 1.96 Å; nearest metal Zn at 2.49 Å", "from_the_defect_Å": 1.74, "in_the_perfect_film": "O at 1.82, 1.85, 1.88 and 1.90 Å; nearest metal Zn at 3.02 Å", "moved_from_there_Å": 0.17, "s_electrons_gained_in_r²SCAN": 0.08, "in_the_perfect_film_in_r²SCAN": {"C_Q_MHz": 19.3, "η": 0.56}, "C_Q_MHz": {"r²SCAN": 22.2, "LAK": 22.4, "HSE06": 22.9}, "η": {"r²SCAN": 0.53, "LAK": 0.53, "HSE06": 0.51}}], "other_atoms_within_4_Å": {"columns": "the atom (and its neighbours), its distance from the defect in Å, C_Q in MHz in the perfect film in r²SCAN, the same here in r²SCAN, LAK and HSE06, and η here in r²SCAN", "rows": ["Zn 60 (3 O, was 4 O) 1.69 33.4 20.4 21.5 21.8 0.95", "In 37 (5 O, was 6 O) 2.38 -143 -143 -142 -151 0.92", "In 8 (5 O, was 6 O) 2.43 -145 170 168 179 0.81", "O 97 (In3Ga) 2.63 2.05 2.48 2.33 2.47 0.76", "O 89 (InGaZn) 2.75 5.51 5.75 5.33 5.99 0.37", "O 160 (In3Zn) 2.83 3.17 4.14 3.78 4.33 0.24", "O 147 (InGaZn2) 3.09 2.96 2.93 2.81 2.98 0.72", "O 92 (In2Ga) 3.13 5.32 5.56 5.16 5.85 0.28", "O 78 (In2Ga) 3.16 5.70 5.24 4.91 5.50 0.09", "Ga 50 (4 O) 3.26 17.7 16.3 16.2 16.9 0.26", "O 103 (In2Ga) 3.28 5.60 5.72 5.32 6.00 0.16", "O 128 (In2GaZn) 3.47 -2.26 -2.70 -2.59 -2.81 0.55", "O 153 (In2GaZn) 3.52 2.23 2.50 2.38 2.62 0.22", "Zn 69 (4 O) 3.56 12.9 -14.2 -14.4 -14.7 0.56", "O 144 (InGaZn) 3.70 5.24 5.42 5.09 5.59 0.65", "O 127 (InGaZn) 3.75 5.02 5.02 4.69 5.22 0.43", "In 13 (6 O) 3.80 -154 -183 -183 -190 0.07", "In 28 (6 O) 3.89 -173 -176 -174 -185 0.85", "Ga 49 (4 O) 3.98 -10.2 9.5 9.5 9.8 0.78", "O 111 (Ga2Zn) 4.00 5.14 5.12 4.72 5.33 0.66"]}, "run_times": ["r²SCAN ground state, with core levels and field gradients, in VASP, 2 runs (173 to 174 atoms): 668 to 695 s each on 16 vCPUs (AMD EPYC, Intel Xeon).", "LAK ground state, with core levels and field gradients, in VASP (173 atoms): 911 s on 16 vCPUs (Intel Xeon).", "HSE06 ground state, with core levels and field gradients, in VASP (173 atoms): 2,420 s on 16 vCPUs (Intel Xeon)."]}